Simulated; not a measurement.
{"formula": "ScV3O9", "space_group": "C2/c", "property": "refractive index and optical absorption", "method": {"name": "r²SCAN by independent particles, moved to HSE06's gap, without excitons, local fields, phonons or spin–orbit coupling", "program": "dft", "known_error": "In our tests on 54 crystals with direct gaps over 1.2 eV, it missed the refractive index measured below the gap by 3% on average, while Abbe numbers were about a quarter too high, and absorption near the edge was often only half the measured."}, "notes": ["The onsets share the error of HSE06's gap. In our tests on 35 oxides of early transition metals to which it gave over 4 eV, HSE06's gap was always wider than the measured one, mostly an edge of absorption, by 1.0 eV on average.", "The remaining notes are on the crystal's structure and ground state.", "In our tests on thirteen oxides of pentavalent V, the gap in r²SCAN was from 13% narrower than the measured one to 30% wider, and more often wider."], "structure": {"cell": {"a": 14.39, "b": 7.134, "c": 10.293, "beta": 125.99}, "sites": [["Sc", "4c", 0.25, 0.25, 0], ["V", "4e", 0, 0.4683, 0.25], ["V", "8f", 0.1172, 0.1023, 0.1774], ["O", "4a", 0, 0, 0], ["O", "8f", 0.0698, 0.3236, 0.1935], ["O", "8f", 0.0976, 0.3986, 0.9019], ["O", "8f", 0.1575, 0.0309, 0.8341], ["O", "8f", 0.2251, 0.1281, 0.1627]], "relaxed_in": "r²SCAN", "starting_structure": "a calculated one from the Alexandria database"}, "values": {"refractive_index_at_long_wavelengths": 1.96, "electronic_permittivity": 3.86, "refractive_index_at_589_nm": 2.04, "refractive_index_at_589_nm_by_polarisation": {"along b": 2.02, "at 20° from c": 2.04, "at 56° from a": 2.05}, "birefringence_at_long_wavelengths": 0.032, "birefringence_at_589_nm": 0.03, "abbe_number": 18, "onset_of_direct_absorption_at_1_per_μm_eV": 4.17, "onset_above_band_gap_eV": 0.06, "onset_of_direct_absorption_at_10_per_μm_eV": 4.41, "direct_absorption_at_589_nm_per_μm": 0, "efficiency_of_an_ideal_solar_cell_0.5_μm_thick_by_direct_absorption_percent": 0.0}, "ground_state": {"method": "r²SCAN", "program": "dft", "energy_above_hull_meV_per_atom": 0, "magnetic_order": "none"}, "notes_on_the_results": {"notes": ["Every transition is moved up by 1.13 eV, which makes the least direct gap 4.15 eV, as in HSE06. The band gap in HSE06 is 4.11 eV, and without phonons nothing is absorbed between the two.", "The transition across r²SCAN's least direct gap, at Γ, is weak: its Kane energy 2|p|²/m is 0.46 eV, as a mean over polarisations. The first transition at that point whose mean Kane energy is 1 eV or more lies 0.54 eV higher.", "Some polarisation reaches 1 per μm at 4.15 eV, and at 4.36 eV all of them do, a spread of 0.21 eV. The first polarisation lies at 9° from c and the last nearly perpendicular to the bc plane, 88° apart.", "Up to 11 eV, the mean ε₂, smoothed, has peaks of 5.6 at 5.9 eV, 3.9 at 8.8 eV and 3.5 at 10.2 eV."]}, "run_times": {"this_property": ["HSE06 single point with band energies (26 atoms, 30 k-points, bands at 3 k-points): 40 s on 16 vCPUs (AMD EPYC).", "r²SCAN single point with independent-particle optics (26 atoms, 45 k-points, 127 empty bands): 9.3 min on 4 vCPUs (AMD EPYC).", "r²SCAN single point with independent-particle optics (26 atoms, 45 k-points, 1 k-point for the optics, 84 empty bands): 15 s on 16 vCPUs (AMD EPYC).", "Together these used 52 vCPU-minutes."]}}